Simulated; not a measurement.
{"property": "binding of a point defect to a dislocation", "host": "Si", "host_structure": "diamond-cubic", "dislocation": "perfect 60° dislocation", "burgers_vector": "1/2⟨110⟩, 3.85 Å long", "line": "⟨110⟩", "glide_plane": "{111}", "form": "glide set, with a 5/7 ring and its core atoms paired along the line (rings as seen along the line)", "defect": "interstitial S", "series": ["Interstitials at the perfect 60° dislocation (glide set) in Si, by defect", "Interstitial S at the dislocations of Si, by dislocation", "Interstitial S at the perfect 60° dislocation (glide set) in diamond-cubic elements, by host"], "definition": "The defect's energy in the perfect crystal less that at its best place found at the core, each over the same cell without it, so that a positive value means attraction. The defect is defined by the atoms added and removed, and may take any shape. The main value has the Fermi level at the middle of each method's own gap, and on each side the charge that HSE06 makes stable there, among those found. The cores' own bands keep their filling.", "cell": "A periodic cell of 576 atoms, 15.4 Å long along the line, has two straight dislocations of opposite sign. Each lies 18 Å from the nearest other, and the cell was strained to cancel its mean stress, except along the line. They were begun undissociated, and the cell is too small for widely split partials. One dislocation takes the defect.", "method": "Plane-wave PAW DFT in our DFT code, at 0 K, with no vibrations or spin–orbit coupling. Every run has a cutoff of 330 eV (the middle of its fade, and below the program's default for many elements) and Gaussian smearing of 0.01 eV. r²SCAN relaxed the structures, at its own lattice. The values in HSE06 and a dielectric-dependent r²SCAN hybrid (8.5% exact exchange, which is 1/ε∞ in r²SCAN) are single points on those. Each supercell's energy follows our DFT code's search for lower electronic states, magnetic ones included. The reference is a perfect supercell of 576 atoms with the same length along the line. Forces are under 0.02 eV/Å, at the k-point (¼, ¼, ¼). Charged cells have Kumagai and Oba's correction, with r²SCAN's static permittivity (a mean of 11.7), and the two cells are aligned by the potential at the atoms farthest from the cores. A charge counts only where our own test finds its carriers bound to the defect, and not spread through the cell or along a core. A carrier that only a hybrid's own relaxation would trap is missed.", "search": "At the core the learned potential PET-MAD made 96 relaxations, from unlike hollows and other places and from random leaps. At each charge of the main search another learned potential relaxed 76 starts. In 32 more in all, the interstitial had changed places with a near atom. DFT relaxed 5 structures: the lowest of those. The perfect crystal was searched likewise, with 6 in DFT.", "known_errors": "This kind of calculation missed its small check against measurements. In Si, r²SCAN binds neutral O 44% and neutral B 90% more strongly than measured, and neutral Au 53% more weakly, though measurements average over sites. A weaker check of sites, mostly against images of nitride alloys, passed with 9 of 10: in eight cases in GaN, AlN and diamond (four from one experiment) r²SCAN puts the solute on the observed side of the core, as its size alone would, and in GaN it picks the dislocation that gathers more Al, but not the one that gathers more Mg. Binding energies in other hosts, and the charge levels, are unchecked. In 15 repeats, a cell with 1.8 times the atoms changed r²SCAN's binding by 0.025 eV (3%) on average, and by up to 0.08 eV (20%) for a charged dopant in GaAs. In 5, a longer line changed it by 0.016 eV (1%) on average. In 29 random cases, two searches from different seeds, one twice as wide and neither with exchanges of atoms, gave main values within 0.05 eV in 25. For a vacancy and an interstitial in SiC they differed by 0.6 and 0.7 eV (19 and 66%). In 6 cases the energy at some charge differed by over 0.1 eV, so the other charges and the levels are less sure. On 67 bindings in 14 semiconductors, r²SCAN in VASP differed by 0.024 eV (2%) on average, and at most by 0.18 eV (43%), for Cu in InP. That leaves out five in which VASP ended in another spin state, and those in which it gave no value. In 58 tests of r²SCAN, PBEsol and RPBE on small cells, these settings gave forces within 0.5% of those at 600 eV with the default cores.", "doubts": ["Some of these results are doubtful; see the notes after them."], "charge": {"at_the_core": 0, "in_the_perfect_crystal": 0}, "binding_energy_eV": {"r²SCAN": 2.73, "HSE06": 2.67, "dielectric-dependent r²SCAN hybrid": 2.78}, "agreement": "All find attraction. They span 0.11 eV, or 4% of their mean size.", "by_charge": {"+2": {"r²SCAN at the core": "not calculated", "r²SCAN in the perfect crystal": "3 Si at 2.10–2.27 Å, 0.0 μB, and metastable, as freeing carriers to a band gains 1.01 eV"}, "+1": {"r²SCAN at the core": "not calculated", "r²SCAN in the perfect crystal": "leaves holes in a band"}, "0": {"r²SCAN at the core": "2 Si at 2.16 Å, 0.0 μB", "r²SCAN in the perfect crystal": "2 Si at 2.10 Å, 0.0 μB", "binding_eV": {"r²SCAN": 2.73, "HSE06": 2.67}}}, "charge_levels": {"about": "Transitions between the charges that count, in eV above the perfect crystal's valence edge, so with no shallow, hydrogen-like ones. HSE06 has only the charges that r²SCAN makes stable in or near its gap, at the core or in the crystal. The core's are given only within the window in which the clean core stays neutral, as judged by the clean array's bands and by opening a bond to trap two carriers.", "r²SCAN": {"crystal's_gap": 0.77, "in_the_perfect_crystal": "none found", "window": [0.21, 0.34], "at_the_core": "none found", "binding_eV_with_the_Fermi_level_at_the_window's_ends": [2.73, 2.73]}, "HSE06": {"crystal's_gap": 1.15, "in_the_perfect_crystal": "none found", "window": [0.23, 0.73], "at_the_core": "none found", "binding_eV_with_the_Fermi_level_at_the_window's_ends": [2.67, 2.67]}}, "by_place": {"about": "r²SCAN's binding at each unlike place that it relaxed, with the charge 0 there and in the perfect crystal.", "columns": ["x from the core's middle (Å)", "y", "the clean site's volume (% over the crystal's)", "nearest atoms", "binding (eV)"], "rows": [[3.0, -0.1, -1.1, "2 Si at 2.16 Å", 2.73], [0.4, -2.4, 6.6, "2 Si at 2.13–2.14 Å", 2.63], [0.4, -2.3, 9.2, "2 Si at 2.14–2.15 Å", 2.56], [0.0, -0.3, 4.2, "2 Si at 2.11–2.16 Å", 2.04], [-0.6, -2.3, 9.8, "2 Si at 2.13–2.14 Å", 2.01]]}, "structures_in_r²SCAN": {"about": "Of the main states. Atoms are given in Å from the guest, with z along the line, and at the core y normal to {111}. The crystal's nearest neighbours are 2.36 Å apart. An interstitial's clean site is the six nearest atoms of the clean cell. A Löwdin charge depends on its basis, and suits only a comparison of the two places.", "clean_core": {"period_ang": 7.7, "in_7.70_ang_of_line": {"rings_of_3_4_5_or_7_atoms": {"5": 5, "7": 6}, "atoms_without_their_four_usual_neighbours": {}}, "shortest_and_longest_bonds_ang": {"Si–Si": [2.28, 2.54]}, "least_and_greatest_bond_angle_deg": [91, 138]}, "at_the_core": {"ang_from_the_core's_middle": 3.1, "side": "level with its middle", "clean_site's_Voronoi_volume_percent_over_the_crystal's": -1.1, "electron's_potential_energy_at_the_clean_site_over_the_far_atoms'_eV": -0.0, "nearest_atoms": "2 Si at 2.16 Å", "host_atoms_that_moved_over_0.3_bonds": 3, "Lowdin_charge_e": -0.28, "moment_added_to_the_cell_muB": 0.0, "atoms": ["S 0.00 0.00 0.00", "Si 2.01 0.27 -0.72", "Si -1.70 -0.74 -1.11", "Si -2.11 0.64 2.10", "Si 2.92 -0.69 1.18", "Si -0.48 -0.59 3.15", "Si -1.03 2.71 1.70", "Si -3.38 0.33 0.18", "Si 2.32 2.57 -0.51", "Si -1.63 0.44 -3.08", "Si -1.43 -3.07 -1.01", "Si 1.82 0.14 3.08", "Si -0.91 2.58 -2.34", "Si 1.23 3.29 1.47", "Si -0.10 -3.69 0.94", "Si 2.28 -3.00 1.03", "Si -1.83 3.46 -0.33", "Si 2.79 -0.72 -2.69"]}, "in_the_perfect_crystal": {"nearest_atoms": "2 Si at 2.10 Å", "host_atoms_that_moved_over_0.3_bonds": 0, "Lowdin_charge_e": -0.22, "moment_added_to_the_cell_muB": 0.0, "relaxation_volume_from_the_cell's_pressure_ang3": 18.8, "atoms": ["S 0.00 0.00 0.00", "Si 0.86 1.85 0.49", "Si 0.85 -1.85 0.51", "Si -0.31 2.25 -1.52", "Si -1.47 -2.25 0.50", "Si -2.48 -1.20 -1.41", "Si -2.46 1.20 -1.44", "Si 2.01 -2.15 -1.49", "Si -0.29 2.14 2.50", "Si 0.83 -1.17 -3.30", "Si -2.44 1.17 2.37", "Si 0.84 1.21 -3.32", "Si -2.45 -1.21 2.39", "Si 3.16 2.05 0.48", "Si 1.99 -2.05 2.51", "Si -3.59 1.98 0.48", "Si -1.38 -1.98 -3.35"]}}, "notes_on_the_results": {"doubts": ["In r²SCAN the clean cell would itself take up charge at that Fermi level, so the neutral line isn't the true reference there."]}, "run_times": ["r²SCAN relaxation of the host alone in the dipole's cell, with a search for lower electronic states, in our DFT code (576 atoms): 521 s on 32 vCPUs (Intel Xeon).", "a search of a defect's sites and shapes, with the learned potential PET-MAD, 2 runs (576 atoms): 362 to 429 s each on 16 vCPUs (AMD EPYC, Intel Xeon).", "r²SCAN relaxation of the defect in the dipole's cell, with a search for lower electronic states, in our DFT code, 5 runs (577 atoms): 26 to 28 s each on one H100.", "relaxations with a learned potential, and not DFT, 9 runs (577 atoms): 8 to 21 s each on one shared H100.", "r²SCAN relaxation of the host after the guest has left, in the dipole's cell, with a search for lower electronic states, in our DFT code (576 atoms): 28 s on one H100.", "HSE06 single point of the defect in the dipole's cell, with a search for lower electronic states, in our DFT code (577 atoms): 48 s on one H100.", "HSE06 single point of the host alone in the dipole's cell, with a search for lower electronic states, in our DFT code (576 atoms): 46 s on one H200.", "r²SCAN relaxation of carriers that the clean core traps, in the dipole's cell, with a search for lower electronic states, in our DFT code, 2 runs (576 atoms): 480 to 506 s each on 32 vCPUs (AMD EPYC).", "dielectric-dependent r²SCAN hybrid single point of the defect in the dipole's cell, with a search for lower electronic states, in our DFT code (577 atoms): 62 s on one H100.", "dielectric-dependent r²SCAN hybrid single point of the host alone in the dipole's cell, with a search for lower electronic states, in our DFT code (576 atoms): 60 s on one H200.", "r²SCAN relaxation of the host alone in the perfect supercell, with a search for lower electronic states, in our DFT code (576 atoms): 321 s on 32 vCPUs (AMD EPYC).", "r²SCAN relaxation of the defect in the perfect supercell, with a search for lower electronic states, in our DFT code, 6 runs (577 atoms): 330 to 1,102 s each on 32 vCPUs (AMD EPYC).", "HSE06 single point of the defect in the perfect supercell, with a search for lower electronic states, in our DFT code (577 atoms): 52 s on one H100.", "HSE06 single point of the host alone in the perfect supercell, with a search for lower electronic states, in our DFT code (576 atoms): 47 s on one H100.", "dielectric-dependent r²SCAN hybrid single point of the defect in the perfect supercell, with a search for lower electronic states, in our DFT code (577 atoms): 57 s on one H200.", "dielectric-dependent r²SCAN hybrid single point of the host alone in the perfect supercell, with a search for lower electronic states, in our DFT code (576 atoms): 56 s on one H200."]}